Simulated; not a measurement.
{"material": "amorphous SiO₂/largely crystalline HfO₂ with an oxide layer of 75% Lu and 25% Ca", "family": "dipole layers between amorphous silica and largely crystalline hafnia", "design": {"dopant": "Ca", "codopant": "Lu", "share": 75}, "added_cations_1e14_per_cm2": {"Ca": 1.81, "Lu": 5.44}, "method": "Learned potentials made this structure. NEP89 quenched the two films, and PET-MAD relaxed them, and then, with every mass set to 25 u, melted the middle of the stack at 5000 K, held it at 3200 K for 4.5 ps, cooled it to 1400 K in 9 ps and then to 100 K, and relaxed it. r²SCAN at 500 eV (PAW, Γ point, dipole correction) then relaxed it for up to 12 steps, towards 0.12 eV/Å. Atoms tagged 0 stayed where the potentials put them, and those tagged 2 moved as one body. The undoped stacks' and crystalline oxides' values were calculated beforehand in the DFT code, with the same PAW files. A threshold shift is the vacuum step of a blank, which is the same stack with a layer of HfO₂, less this stack's.", "check_against_measurements": "This method missed its check: for six elements, differences between mean shifts were 0.32 V off, where 0.25 was allowed and predicting no change gives 0.44. That supports a large change's direction, and not its size. The other quantities are unchecked. No measured shift was compared for Ca. No measured shift was compared for Lu.", "limits": "There is no silicon channel, gate metal or fixed charge, and the layer was put at the interface by hand. The potentials have no explicit long-range electrostatics. PET-MAD's energies favour large dipoles more than r²SCAN's do, so it probably exaggerates differences between layers. The slab's free faces can set its gap. The melt's height is fixed by an assumed volume for each oxide, which the added thickness mostly repeats.", "note": "This is one small glass. Its step scatters from glass to glass by 0.6 to 1.2 V, depending on the layer, so only the mean of many is a prediction. A state's shares are as the DFT code divides it among the atoms, and another division would give other shares.", "zero_of_the_shifts": "The blank only adds HfO₂ to HfO₂, which should shift nothing, yet its vacuum step lies 0.26 ± 0.05 V from that of the stack with no layer, for an unknown cause. So the zero of these shifts is unsure by about that much, and those from the blank were mostly more negative than the measured ones.", "threshold_shift_of_all_cells_V": {"mean": -0.442, "standard_error": 0.078, "cells": 128, "mean_from_the_stack_with_no_layer": -0.178}, "r2SCAN": {"vacuum_step_hafnia_less_silica_eV": -0.942, "slab_gap_eV": 4.158, "highest_filled_state_shares": {"O": 0.93, "Si": 0.02, "Hf": 0.0, "Lu": 0.04, "Ca": 0.0}, "lowest_empty_state_shares": {"O": 0.38, "Si": 0.01, "Hf": 0.61, "Lu": 0.01, "Ca": 0.0}, "threshold_shift_V": 0.488, "largest_force_left_eV_per_angstrom": 0.575, "dopants": {"Ca": {"effective_coordination_number": 5.12, "oxygen_bond_angstrom": 2.35, "share_of_its_oxygens_on_Si": 0.73, "share_of_its_oxygens_on_Hf": 0.27}, "Lu": {"effective_coordination_number": 4.61, "oxygen_bond_angstrom": 2.169, "share_of_its_oxygens_on_Si": 0.73, "share_of_its_oxygens_on_Hf": 0.42}}, "Si_O_Si_bridges": 38, "oxygens_on_one_Si": 20, "O_O_bonds": 0}, "structure_from_the_learned_potentials": {"cell_angstrom": [10.5, 10.5, 29.0], "elements": "O O Si Si Si O O O Si O O Si O O Si O Si O Si Si O O O O O Si O Si O O O O Si O Si Si O O Si O O O O Si O O O O O O Si O O Si O O O O O O Si O Si O Si Si O O O Si Si O O O O O O O Hf O O Hf O Hf O Hf Hf O Hf O Hf Hf O O Hf O O O Hf O O O O O O Hf O O Hf O O Hf O O Hf O Hf O Hf O Hf Hf Hf O Hf O Hf O O O Hf O O O O O O O O O Hf O O Hf Lu Lu O O O Lu O O O Lu Lu O O Lu Ca Ca O O O", "tags": "1110001110011001101110100001111000000010001001111010111100111110101110002211112111212211122112112221222112211121111121111221221112121211221111121111111111111111111", "positions_angstrom": [[5.909, 0.742, 10.971], [9.835, 0.64, 10.457], [1.549, 2.737, 12.024], [5.177, 0.056, 6.82], [10.236, 8.836, 7.206], [8.065, 0.122, 8.519], [1.754, 2.422, 10.413], [1.909, 8.587, 14.384], [9.222, 6.883, 15.287], [1.141, 4.42, 7.599], [4.697, 5.555, 5.639], [9.569, 1.286, 11.883], [5.632, 4.122, 10.505], [2.021, 5.082, 5.235], [1.091, 3.98, 6.033], [4.815, 8.83, 10.553], [4.658, 8.345, 12.11], [6.965, 6.523, 6.783], [9.016, 9.967, 9.659], [4.64, 4.124, 9.254], [1.02, 6.478, 9.119], [5.476, 10.496, 8.383], [8.679, 6.751, 9.267], [4.266, 1.364, 6.421], [8.49, 2.088, 6.79], [3.159, 6.142, 5.765], [2.283, 10.496, 5.449], [4.975, 10.385, 9.952], [8.798, 2.75, 11.613], [0.492, 1.589, 12.602], [0.117, 5.998, 15.32], [9.384, 10.019, 6.41], [2.674, 8.983, 5.963], [4.204, 9.258, 6.54], [2.622, 1.268, 6.433], [8.585, 3.684, 6.446], [8.774, 4.814, 7.627], [2.877, 6.382, 7.352], [2.78, 1.668, 9.377], [6.706, 0.15, 6.214], [2.934, 7.616, 5.081], [1.292, 8.655, 6.794], [4.877, 0.313, 18.165], [8.154, 0.487, 6.941], [1.854, 2.555, 5.854], [3.444, 0.413, 10.127], [3.229, 4.973, 9.437], [9.35, 7.944, 16.597], [2.503, 5.501, 14.124], [9.471, 7.399, 7.013], [4.046, 5.892, 13.688], [7.084, 4.106, 5.856], [0.538, 4.073, 12.293], [9.567, 4.219, 11.571], [6.166, 8.334, 12.716], [4.974, 4.606, 13.235], [10.009, 3.853, 5.6], [5.543, 4.683, 8.003], [3.896, 9.578, 12.92], [10.394, 6.931, 11.416], [10.154, 6.293, 9.942], [2.913, 2.82, 12.791], [3.044, 9.744, 14.312], [2.164, 1.002, 7.993], [7.334, 4.405, 15.596], [2.068, 5.464, 8.416], [9.93, 4.674, 10.084], [4.002, 2.655, 8.937], [8.149, 9.263, 10.802], [8.352, 6.4, 7.645], [6.032, 5.204, 6.529], [10.206, 9.215, 8.786], [9.378, 3.234, 22.274], [1.872, 10.094, 21.656], [6.458, 9.009, 16.606], [7.545, 4.31, 17.241], [3.211, 5.345, 16.835], [4.736, 6.715, 14.877], [3.314, 8.494, 22.104], [10.082, 1.612, 20.228], [5.199, 6.758, 18.122], [8.589, 1.495, 18.492], [9.956, 8.578, 23.919], [5.9, 3.455, 21.079], [1.902, 1.499, 23.58], [3.083, 1.458, 21.918], [5.631, 0.35, 16.323], [5.055, 5.576, 21.038], [7.817, 8.684, 17.94], [4.132, 3.276, 22.07], [8.689, 1.315, 22.07], [0.719, 10.477, 19.995], [0.232, 0.177, 15.993], [6.813, 4.65, 22.815], [5.987, 10.489, 21.044], [7.876, 5.982, 15.386], [9.769, 6.928, 22.033], [7.215, 7.641, 23.845], [5.94, 6.514, 22.894], [7.988, 3.468, 14.481], [9.883, 10.069, 21.779], [1.507, 3.45, 21.781], [1.983, 8.546, 23.734], [6.784, 2.047, 22.15], [3.913, 1.975, 16.485], [0.629, 6.82, 23.494], [1.726, 6.71, 21.795], [5.027, 3.417, 19.037], [5.857, 7.162, 19.954], [0.484, 5.453, 18.101], [1.895, 4.925, 23.803], [0.922, 3.521, 19.687], [9.409, 7.65, 13.903], [5.734, 1.096, 14.319], [0.537, 9.096, 17.246], [6.682, 9.078, 19.603], [8.722, 5.138, 22.035], [10.05, 4.944, 20.37], [1.769, 1.456, 16.321], [9.699, 3.168, 18.301], [1.772, 6.867, 19.424], [3.026, 5.071, 22.095], [0.514, 3.282, 23.475], [9.378, 10.081, 18.385], [8.385, 8.437, 22.44], [9.898, 1.317, 23.762], [3.812, 1.88, 18.685], [2.406, 4.982, 19.995], [7.572, 4.35, 20.178], [7.382, 10.231, 22.438], [1.404, 4.797, 16.401], [9.919, 5.108, 23.815], [4.049, 9.571, 15.619], [5.399, 8.286, 21.657], [7.417, 6.859, 21.372], [3.38, 7.874, 20.116], [3.944, 6.661, 23.156], [4.31, 10.418, 22.342], [1.649, 0.146, 18.097], [2.196, 1.628, 20.086], [8.802, 5.02, 18.733], [7.469, 1.12, 19.996], [1.999, 2.981, 17.935], [0.69, 10.167, 23.368], [6.681, 3.829, 12.215], [4.034, 7.626, 16.553], [8.641, 0.605, 13.016], [0.508, 8.489, 19.402], [8.345, 5.125, 12.152], [5.126, 4.747, 17.461], [0.839, 3.019, 15.576], [7.524, 1.134, 16.834], [2.023, 7.747, 17.467], [6.676, 10.398, 12.651], [0.985, 6.914, 13.373], [7.811, 6.846, 18.706], [3.845, 6.953, 12.384], [4.264, 2.677, 14.362], [8.165, 7.417, 11.965], [9.271, 1.712, 14.934], [5.733, 4.048, 15.586], [4.75, 1.498, 20.505], [2.572, 0.79, 14.557]]}, "structure_after_r2SCAN": {"cell_angstrom": [10.5, 10.5, 29.0], "elements": "O O Si Si Si O O O Si O O Si O O Si O Si O Si Si O O O O O Si O Si O O O O Si O Si Si O O Si O O O O Si O O O O O O Si O O Si O O O O O O Si O Si O Si Si O O O Si Si O O O O O O O Hf O O Hf O Hf O Hf Hf O Hf O Hf Hf O O Hf O O O Hf O O O O O O Hf O O Hf O O Hf O O Hf O Hf O Hf O Hf Hf Hf O Hf O Hf O O O Hf O O O O O O O O O Hf O O Hf Lu Lu O O O Lu O O O Lu Lu O O Lu Ca Ca O O O", "tags": "1110001110011001101110100001111000000010001001111010111100111110101110002211112111212211122112112221222112211121111121111221221112121211221111121111111111111111111", "positions_angstrom": [[5.945, 0.901, 10.928], [9.91, 0.45, 10.487], [1.537, 2.641, 12.053], [5.177, 0.056, 6.82], [10.236, 8.836, 7.206], [8.065, 0.122, 8.519], [1.756, 2.379, 10.432], [1.642, 8.421, 14.754], [9.163, 6.549, 14.915], [1.141, 4.42, 7.599], [4.697, 5.555, 5.639], [9.61, 1.176, 11.859], [5.62, 4.099, 10.437], [2.021, 5.082, 5.235], [1.091, 3.98, 6.033], [4.942, 8.938, 10.636], [4.659, 8.1, 12.039], [6.965, 6.523, 6.783], [9.002, 9.912, 9.638], [4.615, 4.116, 9.22], [1.012, 6.502, 9.069], [5.476, 10.496, 8.383], [8.653, 6.71, 9.262], [4.266, 1.364, 6.421], [8.49, 2.088, 6.79], [3.159, 6.142, 5.765], [2.283, 10.496, 5.449], [5.007, 10.468, 9.959], [8.874, 2.592, 11.391], [0.496, 1.485, 12.617], [0.041, 5.667, 14.749], [9.384, 10.019, 6.41], [2.674, 8.983, 5.963], [4.204, 9.258, 6.54], [2.622, 1.268, 6.433], [8.585, 3.684, 6.446], [8.774, 4.814, 7.627], [2.877, 6.382, 7.352], [2.772, 1.661, 9.376], [6.706, 0.15, 6.214], [2.934, 7.616, 5.081], [1.292, 8.655, 6.794], [5.008, -0.536, 17.833], [8.154, 0.487, 6.941], [1.854, 2.555, 5.854], [3.463, 0.423, 10.138], [3.21, 4.963, 9.437], [9.49, 7.43, 16.282], [2.511, 5.488, 13.759], [9.471, 7.399, 7.013], [4.125, 5.566, 13.359], [7.084, 4.106, 5.856], [0.516, 3.972, 12.227], [9.576, 4.086, 11.442], [6.104, 8.215, 12.755], [4.956, 4.178, 13.084], [10.009, 3.853, 5.6], [5.543, 4.683, 8.003], [3.413, 8.856, 12.818], [10.331, 6.891, 11.314], [10.149, 6.226, 9.865], [2.846, 2.638, 12.902], [2.979, 9.322, 14.325], [2.164, 1.002, 7.993], [7.451, 4.031, 15.256], [2.068, 5.464, 8.416], [10.005, 4.609, 9.987], [3.966, 2.654, 8.894], [8.07, 9.18, 10.725], [8.352, 6.4, 7.645], [6.032, 5.204, 6.529], [10.206, 9.215, 8.786], [9.673, 2.368, 21.997], [2.168, 9.229, 21.378], [6.567, 8.313, 16.372], [8.114, 3.666, 16.716], [3.323, 4.659, 16.345], [4.844, 6.354, 14.546], [3.61, 7.629, 21.827], [10.372, 0.761, 19.971], [5.378, 5.863, 17.893], [8.92, 0.665, 18.208], [10.252, 7.712, 23.642], [6.207, 2.618, 20.787], [2.198, 0.634, 23.303], [3.379, 0.592, 21.64], [5.813, -0.284, 16.056], [5.338, 4.73, 20.776], [7.998, 7.959, 17.673], [4.427, 2.411, 21.793], [8.985, 0.45, 21.792], [1.004, 9.6, 19.723], [0.12, 0.017, 16.061], [7.109, 3.785, 22.537], [6.272, 9.64, 20.793], [7.836, 5.64, 15.045], [10.064, 6.062, 21.756], [7.511, 6.776, 23.568], [6.235, 5.649, 22.616], [7.958, 3.145, 14.015], [10.178, 9.204, 21.502], [1.803, 2.584, 21.503], [2.279, 7.68, 23.457], [7.084, 1.182, 21.841], [4.233, 1.508, 16.37], [0.924, 5.955, 23.217], [2.022, 5.844, 21.518], [5.317, 2.565, 18.836], [6.185, 6.289, 19.671], [0.561, 4.936, 17.623], [2.191, 4.06, 23.526], [1.15, 2.637, 19.515], [9.284, 7.519, 13.657], [5.792, 0.64, 14.119], [0.803, 8.481, 16.811], [6.832, 8.258, 19.308], [9.018, 4.272, 21.758], [10.362, 4.159, 20.048], [1.757, 1.115, 16.205], [10.002, 2.377, 18.084], [2.001, 6.072, 19.078], [3.322, 4.205, 21.818], [0.81, 2.417, 23.197], [9.598, 9.24, 18.169], [8.681, 7.572, 22.163], [10.194, 0.452, 23.485], [4.055, 1.036, 18.466], [2.634, 4.175, 19.664], [7.861, 3.555, 19.862], [7.678, 9.366, 22.161], [1.474, 4.646, 15.838], [10.214, 4.243, 23.538], [4.166, 9.019, 15.379], [5.695, 7.42, 21.38], [7.724, 6.004, 21.099], [3.582, 7.094, 19.827], [4.24, 5.796, 22.878], [4.606, 9.553, 22.065], [1.88, -0.625, 17.772], [2.464, 0.712, 19.859], [9.116, 4.276, 18.384], [7.776, 0.24, 19.691], [2.288, 2.16, 17.88], [0.986, 9.302, 23.091], [6.708, 3.469, 12.007], [4.415, 7.078, 16.374], [8.659, 0.485, 12.948], [0.789, 7.677, 19.11], [8.301, 4.939, 11.951], [4.991, 3.889, 17.262], [0.972, 2.77, 15.452], [7.671, 0.467, 16.63], [2.247, 7.002, 17.068], [6.79, 10.172, 12.395], [0.94, 6.887, 13.142], [8.035, 6.101, 18.402], [4.194, 6.555, 11.987], [4.388, 2.275, 14.292], [8.01, 7.184, 11.784], [9.213, 1.484, 14.933], [5.886, 3.628, 15.422], [5.031, 0.614, 20.23], [2.648, 0.388, 14.516]]}, "run_times": ["melt and quench of 2 cells with the learned potential PET-MAD, 64 runs (163 atoms): 2,431 to 6,362 s each on 4 vCPUs (AMD EPYC, Intel Xeon).", "r²SCAN relaxation, 128 runs (163 atoms): 152 to 1,458 s each on 16 vCPUs (AMD EPYC, Intel Xeon).", "HSE06 single point, 4 runs (163 atoms): 861 to 1,273 s each on 16 vCPUs (AMD EPYC, Intel Xeon)."]}